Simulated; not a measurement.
{"formula": "Hf5Ge3", "space_group": "P6_3/mcm", "property": "surface energy and work function", "of": {"face": "(1 0 -1 0)", "termination": "Ge, with Hf at 0.38 Å beneath it as cut"}, "method": {"name": "r²SCAN on a slab", "program": "dft", "known_error": "In our r²SCAN tests, work functions were 0.2 eV too low on average and up to 0.7 (37 faces of 16 crystals), and five elements' mean surface energies within 21% of measurement; compounds' are untested."}, "notes": ["The surface stress is rough: in our test on one face of a metal, it went from 0.8 to 1.9 N/m with the mesh and the thickness.", "The cut breaks 27.3 Hf–Ge (2.82 to 2.85 Å) and 18.2 Hf–Hf (3.33 Å) bonds per nm², for the two new faces together.", "The slab is bare and stoichiometric. A learned potential (PET-OMat) chose its cut and starting positions, from which r²SCAN relaxed it. A reconstruction may have been missed, and no other thickness was tried.", "The values leave out spin–orbit coupling."], "values": {"surface_energy_J_per_m2": 1.9, "work_function_eV": 4.39, "tensile_surface_stress_averaged_over_directions_N_per_m": 3.3, "outer_atoms_move_out_from_slab_middle_A": {"Ge": 0.03}}, "structure": {"cell": {"a": 7.96, "c": 5.53}, "sites": [["Hf", "4d", "1/3", "2/3", 0], ["Hf", "6g", 0.2525, 0, 0.25], ["Ge", "6g", 0.6109, 0, 0.25]], "relaxed_in": "r²SCAN", "starting_structure": "a calculated one from the Materials Project", "slab": {"atoms": 32, "thickness_A": 13.8, "surface_cell": {"a": 5.53, "b": 7.96, "gamma": 90.0}}}, "ground_state": {"method": "r²SCAN", "program": "dft", "energy_above_hull_meV_per_atom": 8, "magnetic_order": "none"}, "run_times": {"this_property": ["The learned potential PET-OMat, first guess at the structure, which DFT may not use (16 atoms): 8 s on 4 vCPUs (Intel Xeon).", "The learned potential PET-OMat, screening and relaxations of candidate slabs, 3 runs (at most 112 atoms): from 46 s (1 face) to 2.3 min (11 faces) on 16 vCPUs, summing to 4.0 min.", "r²SCAN relaxation in a fixed cell, 3 runs (cell with vacuum): from 47 s (32 atoms, 35 k-points, 4 steps) to 2.5 min (64 atoms, 15 k-points, 5 steps) on 16 vCPUs (Intel Xeon), summing to 4.1 min.", "r²SCAN single point, 6 runs: from 40 s (16 atoms, 588 k-points) to 6.9 min (16 atoms, 672 k-points) on 4 vCPUs, summing to 25 min.", "r²SCAN single point (64 atoms, 28 k-points, cell with vacuum): 3.2 min on 16 vCPUs (Intel Xeon).", "r²SCAN relaxation in a fixed cell, 2 runs (48 atoms, 20 k-points, cell with vacuum, 6 steps): 2.4 to 5.7 min each on 16 vCPUs (Intel Xeon).", "r²SCAN single point, 2 runs (48 atoms, 42 k-points, cell with vacuum): 4.2 to 5.3 min each on 16 vCPUs (Intel Xeon).", "Together these used 9.4 vCPU-hours.", "These runs were for 5 cuts of its faces together."]}}